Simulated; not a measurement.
{"material": "amorphous Al₀.₆Si₀.₄O₁.₇ on monolayer WS₂", "family": "amorphous insulators on monolayer channels", "design": {"channel": "WS2", "host": "Al", "guest": "Si", "share": 0.4, "nitrogen": 0}, "what": "one periodic stack of amorphous Al₀.₆Si₀.₄O₁.₇ and monolayer WS₂, with two interfaces", "formula": "Al30W12H8O89S24Si20", "method": "A stack is periodic, with one perfect trigonal prismatic sheet of 12 formula units between the two faces of a film of the insulator. The film was melted and quenched alone by the learned potential PET-MAD, with every mass set to 25 u, and four hydrogens on each face, which extra anions balance (two H₂O in an oxide). Restraints kept it within 21 Å, the anions apart, and each hydrogen on an anion near its face. That potential, with D3's dispersion, laid the sheet on the film and set the stack's height. Then r²SCAN+rVV10 relaxed its atoms for up to about eight steps at Γ, and r²SCAN at one other k-point lined up the sheet and the film's middle by the potentials at their atoms. The insulator's edges are medians over 6 cells of the glass alone, which PET-MAD quenched and r²SCAN relaxed. They are from PBE0 with 1/ε∞ of exact exchange, in one snapshot of PET-MAD's zero-point and 300 K vibrations. The sheet is cut from the 2H crystal, as r²SCAN+rVV10 relaxes that. Its edges are the free sheet's in HSE06, each moved as spin–orbit coupling moves r²SCAN's. The code is our DFT code, but for the crystal, the spin–orbit shifts and the glass's ε∞, which are VASP's.", "check_against_measurements": {"summary": "This method failed its check, against 20 barriers for holes by photoemission on MoS₂ and WS₂ of one or more layers. A change of insulator was 1.31 eV off (root mean square), where 0.5 was allowed and predicting no change gives 1.28. The values were 1.0 eV off, and the worst, one each of TiO₂ and ZnO, 2.5 eV. Three changes of channel on silica were 0.95 eV off, against 0.57. Six conduction edges by internal photoemission were from 0.4 eV too low to 1.4 eV too high. These figures are from before hydrogen was tethered to the anions in the melt. The channel's gap, which the barrier for electrons subtracts, is unchecked, as are the density, the permittivity and the bonds.", "properties": {}}, "caveats": ["The barriers rest on the dipoles of the film's faces, which the potential and the assumed amount of hydrogen set, and the standard errors leave that out. The potential feels no long-range field, and nothing keeps a film unpolarised. So a stack's barriers are for the film's middle, between faces whose own can differ by 2 eV. An insulator that is grown on a sheet may meet it quite differently, and its screening of the sheet's gap isn't included.", "A stack has a gap if r²SCAN gives it over 0.3 eV at its one k-point. The others are averaged in, and the mean is unsound if they are the majority.", "By our own rule, a cell is partly crystallised if its cations' strongest Bragg peak is over half a perfect crystal's. Glassy ones have 0.15 to 0.4 of it, and some lie between.", "The hybrid's gaps of these glasses can miss those of real films by about 2 eV either way. Silica's is 9.9 eV against a measured 8.9 (Afanas'ev and Stesmans, 2000).", "The quick quench leaves defects in some films, such as molecules of water, or silicon with under four anions."], "against_photoemission": "This very pair wasn't compared. In the check's Al₂O₃ on monolayer WS₂, the barrier for holes is 0.32 eV above one group's measured value. This design may miss by another amount.", "this_stack": {"electron_barrier_ev": 2.535, "hole_barrier_ev": 3.515, "r2scan_gap_at_one_k_point_ev": 2.452}, "mean_of_all_stacks": {"electron_barrier_ev": 2.012, "hole_barrier_ev": 4.038, "percent_with_a_gap": 100.0}, "partly_crystallised": false, "strongest_bragg_peak_of_the_cations": 0.26, "closest_pair_across_without_hydrogen": {"atoms": "S–O", "angstrom": 2.87}, "hydrogens_on_no_anion": 0, "quench_ps": 14.4, "structure_from_learned_potential": {"lattice_angstrom": [[10.97, 0.0, 0.0], [-5.485, 9.5, 0.0], [0.0, 0.0, 27.122]], "sites_fractional": [["W", 0.148, 0.6809, 0.0548], ["S", 0.8149, 0.3486, 0.9968], ["S", 0.8153, 0.3472, 0.112], ["W", 0.315, 0.0152, 0.0542], ["S", 0.9815, 0.681, 0.9974], ["S", 0.9825, 0.6818, 0.1127], ["W", 0.1471, 0.1801, 0.0539], ["S", 0.8145, 0.8466, 0.9973], ["S", 0.8158, 0.8491, 0.1127], ["W", 0.3149, 0.5158, 0.0547], ["S", 0.9815, 0.1805, 0.9961], ["S", 0.9824, 0.1819, 0.1116], ["W", 0.4819, 0.849, 0.0556], ["S", 0.1492, 0.5153, 0.9968], ["S", 0.1474, 0.5134, 0.1119], ["W", 0.4826, 0.3478, 0.0545], ["S", 0.1478, 0.0139, 0.9966], ["S", 0.1493, 0.0164, 0.1122], ["W", 0.6488, 0.6816, 0.0554], ["S", 0.3163, 0.3495, 0.997], ["S", 0.3132, 0.3474, 0.1108], ["W", 0.8158, 0.015, 0.0545], ["S", 0.4825, 0.6841, 0.9989], ["S", 0.4811, 0.6813, 0.113], ["W", 0.6485, 0.1812, 0.0542], ["S", 0.3154, 0.8473, 0.9972], ["S", 0.3143, 0.8488, 0.1123], ["W", 0.8153, 0.5146, 0.0552], ["S", 0.482, 0.182, 0.9965], ["S", 0.4819, 0.1809, 0.1116], ["W", 0.9821, 0.8483, 0.055], ["S", 0.6496, 0.5157, 0.9978], ["S", 0.6478, 0.5141, 0.1127], ["W", 0.9815, 0.3471, 0.054], ["S", 0.648, 0.0133, 0.9972], ["S", 0.6497, 0.0162, 0.1123], ["O", 0.7984, 0.2209, 0.4522], ["Si", 0.4327, 0.3238, 0.6793], ["O", 0.1742, 0.5026, 0.6603], ["O", 0.8299, 0.3386, 0.5394], ["Al", 0.6952, 0.0525, 0.6016], ["O", 0.793, 0.9849, 0.3968], ["Si", 0.6223, 0.6028, 0.8632], ["O", 0.2813, 0.2623, 0.7107], ["O", 0.1531, 0.4544, 0.2799], ["O", 0.2351, 0.9286, 0.5966], ["O", 0.111, 0.3717, 0.7543], ["O", 0.2769, 0.6971, 0.4185], ["O", 0.8783, 0.8445, 0.7824], ["Si", 0.3833, 0.2625, 0.2607], ["Si", 0.629, 0.8728, 0.4021], ["Al", 0.0376, 0.368, 0.8215], ["O", 0.2203, 0.214, 0.534], ["Si", 0.2166, 0.301, 0.757], ["Al", 0.1711, 0.7131, 0.8155], ["O", 0.3647, 0.8661, 0.507], ["O", 0.444, 0.314, 0.2052], ["O", 0.5689, 0.8105, 0.3475], ["Si", 0.1176, 0.8946, 0.6372], ["O", 0.7882, 0.6938, 0.8771], ["O", 0.0641, 0.2034, 0.2198], ["O", 0.7774, 0.501, 0.6039], ["O", 0.4297, 0.1643, 0.7978], ["O", 0.7462, 0.5893, 0.2337], ["O", 0.5462, 0.286, 0.2835], ["Al", 0.4366, 0.544, 0.3153], ["Al", 0.9254, 0.823, 0.8438], ["Al", 0.2509, 0.3348, 0.4045], ["Al", 0.2145, 0.2002, 0.5967], ["Al", 0.966, 0.0731, 0.3705], ["Al", 0.0583, 0.4699, 0.7084], ["O", 0.539, 0.9816, 0.2839], ["O", 0.1766, 0.8967, 0.6931], ["O", 0.3535, 0.5037, 0.3738], ["O", 0.0634, 0.242, 0.4023], ["Al", 0.8554, 0.3538, 0.334], ["O", 0.5476, 0.9629, 0.4188], ["Al", 0.0702, 0.0783, 0.2576], ["O", 0.2377, 0.4729, 0.5608], ["O", 0.5898, 0.041, 0.8223], ["O", 0.1086, 0.1448, 0.7887], ["O", 0.6584, 0.8219, 0.2582], ["Si", 0.5471, 0.8411, 0.2905], ["O", 0.3756, 0.2676, 0.6253], ["Al", 0.694, 0.2571, 0.6894], ["O", 0.7782, 0.9988, 0.782], ["O", 0.0789, 0.0194, 0.6269], ["O", 0.2792, 0.1966, 0.87], ["O", 0.9134, 0.7598, 0.3051], ["Si", 0.9745, 0.0882, 0.6451], ["O", 0.0477, 0.9775, 0.3741], ["O", 0.8528, 0.5676, 0.4877], ["O", 0.5941, 0.6892, 0.8207], ["Al", 0.7762, 0.7555, 0.2676], ["O", 0.576, 0.4415, 0.8497], ["Al", 0.0869, 0.595, 0.4133], ["O", 0.0007, 0.1337, 0.3086], ["Si", 0.9735, 0.667, 0.326], ["O", 0.013, 0.992, 0.8676], ["O", 0.5044, 0.1741, 0.4376], ["O", 0.074, 0.7151, 0.5288], ["Al", 0.4188, 0.9972, 0.8147], ["Si", 0.1218, 0.1532, 0.8542], ["Al", 0.9863, 0.3263, 0.4363], ["O", 0.9849, 0.4297, 0.3811], ["Al", 0.9617, 0.5169, 0.5207], ["O", 0.8166, 0.0139, 0.6272], ["O", 0.8695, 0.2894, 0.2793], ["O", 0.2785, 0.7077, 0.5972], ["O", 0.8528, 0.7457, 0.5552], ["Al", 0.3671, 0.8765, 0.4456], ["O", 0.9786, 0.7422, 0.6356], ["O", 0.227, 0.6801, 0.2167], ["O", 0.5221, 0.9328, 0.6119], ["O", 0.023, 0.5014, 0.5857], ["O", 0.34, 0.3841, 0.7954], ["Si", 0.4184, 0.7873, 0.6356], ["O", 0.8592, 0.263, 0.8074], ["O", 0.2597, 0.9519, 0.4245], ["O", 0.9252, 0.9091, 0.2338], ["O", 0.079, 0.2712, 0.8629], ["O", 0.6311, 0.7593, 0.7181], ["Al", 0.9437, 0.0195, 0.7614], ["O", 0.245, 0.1104, 0.2632], ["O", 0.6916, 0.216, 0.3571], ["Al", 0.0184, 0.2786, 0.2673], ["O", 0.8293, 0.5024, 0.3215], ["O", 0.0233, 0.7317, 0.8347], ["O", 0.0495, 0.496, 0.4678], ["Al", 0.417, 0.3067, 0.8305], ["O", 0.7153, 0.2134, 0.627], ["Si", 0.3694, 0.1164, 0.4016], ["O", 0.6194, 0.594, 0.3094], ["O", 0.9825, 0.8488, 0.4691], ["O", 0.1112, 0.6655, 0.3026], ["O", 0.118, 0.6417, 0.7377], ["Si", 0.7274, 0.1195, 0.7873], ["O", 0.7339, 0.067, 0.5381], ["Si", 0.5844, 0.6552, 0.672], ["Si", 0.835, 0.2099, 0.5126], ["O", 0.3083, 0.8584, 0.8584], ["Al", 0.3764, 0.6061, 0.4287], ["Al", 0.1878, 0.3432, 0.5165], ["O", 0.3865, 0.6808, 0.287], ["O", 0.473, 0.6774, 0.6393], ["Al", 0.6721, 0.4758, 0.2874], ["Al", 0.0716, 0.8785, 0.4151], ["O", 0.6783, 0.1404, 0.7341], ["Si", 0.2109, 0.6163, 0.2717], ["O", 0.9797, 0.0828, 0.7039], ["O", 0.3113, 0.2219, 0.4004], ["Al", 0.6933, 0.8036, 0.7762], ["Al", 0.5485, 0.13, 0.3125], ["O", 0.2755, 0.4379, 0.4597], ["Si", 0.8256, 0.664, 0.608], ["O", 0.8839, 0.3989, 0.6832], ["O", 0.542, 0.2748, 0.7002], ["Al", 0.2475, 0.8203, 0.5535], ["O", 0.0005, 0.2581, 0.4987], ["Al", 0.8466, 0.39, 0.6108], ["O", 0.0256, 0.7044, 0.3854], ["Si", 0.9319, 0.7262, 0.5084], ["O", 0.3589, 0.8052, 0.6882], ["O", 0.3639, 0.3788, 0.2892], ["O", 0.1136, 0.5447, 0.8338], ["Si", 0.2323, 0.8006, 0.7184], ["O", 0.5513, 0.7354, 0.437], ["Al", 0.6408, 0.153, 0.4186], ["O", 0.2892, 0.8653, 0.774], ["O", 0.5102, 0.4923, 0.6875], ["Si", 0.1776, 0.5289, 0.6025], ["O", 0.0798, 0.2362, 0.6192], ["O", 0.4026, 0.0764, 0.3484], ["O", 0.719, 0.6941, 0.6382], ["O", 0.5294, 0.5966, 0.9118], ["H", 0.7112, 0.5606, 0.2004], ["H", 0.8903, 0.9408, 0.2067], ["H", 0.1668, 0.7168, 0.2076], ["H", 0.3762, 0.312, 0.1818], ["H", 0.325, 0.849, 0.8926], ["H", 0.4335, 0.5211, 0.912], ["H", 0.9575, 0.6381, 0.8468], ["H", 0.4745, 0.1958, 0.7649]]}, "structure_after_r2scan": {"lattice_angstrom": [[10.97, 0.0, 0.0], [-5.485, 9.5, 0.0], [0.0, 0.0, 27.122]], "sites_fractional": [["W", 0.1242, 0.6937, 0.0535], ["S", 0.7909, 0.361, 0.9956], ["S", 0.7915, 0.3599, 0.1115], ["W", 0.2908, 0.028, 0.0533], ["S", 0.9576, 0.694, 0.9957], ["S", 0.9588, 0.6947, 0.1117], ["W", 0.1236, 0.1938, 0.0534], ["S", 0.7904, 0.8601, 0.9958], ["S", 0.7916, 0.8615, 0.1116], ["W", 0.2914, 0.5283, 0.0538], ["S", 0.9573, 0.1933, 0.9952], ["S", 0.9576, 0.1943, 0.1112], ["W", 0.458, 0.8611, 0.0543], ["S", 0.1249, 0.5275, 0.9954], ["S", 0.1232, 0.5262, 0.1111], ["W", 0.4579, 0.3603, 0.0537], ["S", 0.1238, 0.0273, 0.9955], ["S", 0.1245, 0.0281, 0.1115], ["W", 0.6241, 0.6942, 0.054], ["S", 0.2917, 0.3615, 0.9958], ["S", 0.2901, 0.3603, 0.1111], ["W", 0.7913, 0.0278, 0.0535], ["S", 0.4582, 0.6959, 0.9966], ["S", 0.4574, 0.6941, 0.1122], ["W", 0.6244, 0.194, 0.0534], ["S", 0.2917, 0.8609, 0.9958], ["S", 0.2902, 0.8613, 0.1114], ["W", 0.792, 0.5274, 0.054], ["S", 0.4579, 0.1945, 0.9954], ["S", 0.4578, 0.1931, 0.1112], ["W", 0.958, 0.861, 0.0536], ["S", 0.6259, 0.5276, 0.9968], ["S", 0.6248, 0.5272, 0.1118], ["W", 0.9575, 0.36, 0.0531], ["S", 0.624, 0.0269, 0.9958], ["S", 0.6252, 0.0283, 0.1117], ["O", 0.804, 0.214, 0.4517], ["Si", 0.4387, 0.3201, 0.68], ["O", 0.1814, 0.4901, 0.6598], ["O", 0.8366, 0.3318, 0.5389], ["Al", 0.7, 0.0448, 0.6018], ["O", 0.7997, 0.9801, 0.3959], ["Si", 0.621, 0.6039, 0.863], ["O", 0.2893, 0.2616, 0.7124], ["O", 0.163, 0.4491, 0.2768], ["O", 0.2387, 0.9197, 0.5986], ["O", 0.1166, 0.3711, 0.7546], ["O", 0.2826, 0.6911, 0.4195], ["O", 0.8863, 0.8456, 0.7858], ["Si", 0.3852, 0.2577, 0.2621], ["Si", 0.6353, 0.8676, 0.402], ["Al", 0.0458, 0.3732, 0.8217], ["O", 0.2243, 0.2059, 0.535], ["Si", 0.2232, 0.3021, 0.7579], ["Al", 0.1816, 0.7252, 0.8279], ["O", 0.3735, 0.8639, 0.5076], ["O", 0.443, 0.3394, 0.2093], ["O", 0.5749, 0.8046, 0.3477], ["Si", 0.1253, 0.8898, 0.6404], ["O", 0.7842, 0.6988, 0.8803], ["O", 0.0755, 0.1994, 0.2183], ["O", 0.7908, 0.4996, 0.6026], ["O", 0.4341, 0.1648, 0.7966], ["O", 0.7496, 0.584, 0.2316], ["O", 0.5513, 0.279, 0.2797], ["Al", 0.4383, 0.5319, 0.3161], ["Al", 0.927, 0.8267, 0.8484], ["Al", 0.256, 0.3294, 0.404], ["Al", 0.2181, 0.1925, 0.5976], ["Al", 0.9729, 0.0665, 0.3691], ["Al", 0.0628, 0.464, 0.7064], ["O", 0.5402, 0.9728, 0.2842], ["O", 0.1888, 0.8964, 0.6958], ["O", 0.3593, 0.5004, 0.3749], ["O", 0.0685, 0.2357, 0.401], ["Al", 0.862, 0.3464, 0.3323], ["O", 0.5532, 0.9576, 0.4183], ["Al", 0.0776, 0.0712, 0.2554], ["O", 0.2455, 0.4681, 0.56], ["O", 0.5944, 0.0419, 0.8219], ["O", 0.1162, 0.1466, 0.79], ["O", 0.664, 0.8157, 0.2584], ["Si", 0.5519, 0.8338, 0.2907], ["O", 0.3797, 0.2645, 0.6261], ["Al", 0.6996, 0.252, 0.6885], ["O", 0.7847, 0.9984, 0.7826], ["O", 0.0871, 0.015, 0.6296], ["O", 0.2879, 0.1985, 0.8701], ["O", 0.9177, 0.751, 0.3031], ["Si", 0.9794, 0.0819, 0.6463], ["O", 0.0526, 0.9689, 0.3729], ["O", 0.8612, 0.5643, 0.4901], ["O", 0.5953, 0.6917, 0.8202], ["Al", 0.7814, 0.7491, 0.2659], ["O", 0.5867, 0.4467, 0.8473], ["Al", 0.0932, 0.5878, 0.4122], ["O", 0.0094, 0.1271, 0.307], ["Si", 0.9792, 0.659, 0.3241], ["O", 0.019, 0.9983, 0.8698], ["O", 0.5136, 0.1707, 0.4368], ["O", 0.0864, 0.7089, 0.5293], ["Al", 0.4239, 0.9999, 0.8142], ["Si", 0.1305, 0.1581, 0.8552], ["Al", 0.9919, 0.3191, 0.4356], ["O", 0.9901, 0.4225, 0.3799], ["Al", 0.9702, 0.5106, 0.5207], ["O", 0.8213, 0.0066, 0.6281], ["O", 0.8789, 0.283, 0.2778], ["O", 0.2852, 0.7012, 0.599], ["O", 0.8737, 0.7499, 0.5566], ["Al", 0.374, 0.8706, 0.446], ["O", 0.9833, 0.739, 0.6401], ["O", 0.2466, 0.6833, 0.2163], ["O", 0.5268, 0.9251, 0.613], ["O", 0.0304, 0.4929, 0.5853], ["O", 0.3459, 0.3871, 0.7964], ["Si", 0.4237, 0.7814, 0.6383], ["O", 0.8665, 0.2631, 0.8086], ["O", 0.2691, 0.9458, 0.4231], ["O", 0.9284, 0.9039, 0.2325], ["O", 0.0906, 0.2787, 0.8632], ["O", 0.6512, 0.7576, 0.7174], ["Al", 0.9515, 0.0195, 0.7632], ["O", 0.2524, 0.1018, 0.2593], ["O", 0.6973, 0.2092, 0.3554], ["Al", 0.0277, 0.2725, 0.2658], ["O", 0.8353, 0.4944, 0.3189], ["O", 0.0276, 0.7355, 0.8437], ["O", 0.0529, 0.4887, 0.4666], ["Al", 0.4253, 0.3097, 0.8304], ["O", 0.7188, 0.2059, 0.6261], ["Si", 0.3766, 0.1129, 0.402], ["O", 0.6191, 0.5817, 0.3076], ["O", 0.9972, 0.8429, 0.4686], ["O", 0.1165, 0.6571, 0.3006], ["O", 0.1133, 0.632, 0.7309], ["Si", 0.7348, 0.1198, 0.7879], ["O", 0.74, 0.0599, 0.5382], ["Si", 0.5942, 0.6506, 0.6722], ["Si", 0.8406, 0.2026, 0.5123], ["O", 0.3166, 0.8792, 0.8634], ["Al", 0.3827, 0.6001, 0.43], ["Al", 0.1937, 0.3354, 0.5167], ["O", 0.3931, 0.6727, 0.2875], ["O", 0.4782, 0.6715, 0.642], ["Al", 0.6777, 0.469, 0.2852], ["Al", 0.0806, 0.8721, 0.4135], ["O", 0.6875, 0.1394, 0.7341], ["Si", 0.2202, 0.6115, 0.2702], ["O", 0.9859, 0.0798, 0.7052], ["O", 0.3134, 0.2139, 0.4045], ["Al", 0.7022, 0.8037, 0.7765], ["Al", 0.5522, 0.1242, 0.3111], ["O", 0.2793, 0.4307, 0.4599], ["Si", 0.8367, 0.6616, 0.6084], ["O", 0.8886, 0.3905, 0.6811], ["O", 0.547, 0.2682, 0.6999], ["Al", 0.2585, 0.8164, 0.5551], ["O", 0.0064, 0.2516, 0.4982], ["Al", 0.8527, 0.3827, 0.6101], ["O", 0.0322, 0.6969, 0.3836], ["Si", 0.9468, 0.7239, 0.5094], ["O", 0.3674, 0.802, 0.6912], ["O", 0.358, 0.3563, 0.2986], ["O", 0.1237, 0.5514, 0.8345], ["Si", 0.235, 0.7906, 0.7207], ["O", 0.5577, 0.7311, 0.4375], ["Al", 0.648, 0.1476, 0.4173], ["O", 0.2888, 0.8505, 0.7781], ["O", 0.5207, 0.4885, 0.6888], ["Si", 0.1853, 0.5218, 0.6026], ["O", 0.0831, 0.2284, 0.6192], ["O", 0.4092, 0.0806, 0.3473], ["O", 0.7205, 0.6852, 0.6348], ["O", 0.5146, 0.5864, 0.9087], ["H", 0.6993, 0.5546, 0.2005], ["H", 0.8905, 0.9367, 0.2067], ["H", 0.1827, 0.7114, 0.2035], ["H", 0.3717, 0.3464, 0.1904], ["H", 0.3274, 0.8914, 0.8987], ["H", 0.4175, 0.5498, 0.8998], ["H", 0.9571, 0.6394, 0.852], ["H", 0.4795, 0.1963, 0.7638]]}, "definitions": "The barrier for holes is the channel's valence edge less the insulator's, and that for electrons is the insulator's conduction edge less the channel's. By our own rule, the glass's valence edge passes over one filled level for every 20 anions, which in oxides usually puts it 0.2 to 0.7 eV under the highest, and with nitrogen can put it further. Its conduction edge passes over up to as many empty levels that are spread over fewer than ten atoms.", "run_times": ["r²SCAN and HSE06 on the channel in our DFT code, 2 runs (3 to 12 atoms): 22 to 28 s each on 16 vCPUs (AMD EPYC, Intel Xeon).", "melt, quench and vibrations of the glass with PET-MAD, 6 runs (116 atoms): 2,317 to 2,415 s each on 4 vCPUs (AMD EPYC).", "r²SCAN relaxation of the glass in our DFT code, 6 runs (116 atoms): 118 to 211 s each on 16 vCPUs (AMD EPYC, Intel Xeon).", "levels of the glass in our DFT code, once with HSE06 and twice with dielectric-dependent PBE0, 6 runs (116 atoms): 167 to 314 s each on 16 vCPUs (AMD EPYC, Intel Xeon).", "melt and quench of the film with PET-MAD, 16 runs (147 atoms): 955 to 2,383 s each on 4 vCPUs (AMD EPYC, Intel Xeon).", "relaxation of the sheet on the film with PET-MAD and D3, 16 runs (183 atoms): 334 to 704 s each on 4 vCPUs (AMD EPYC, Intel Xeon).", "r²SCAN+rVV10 relaxation of the stack in our DFT code, 16 runs (183 atoms): 50 to 267 s each on 16 vCPUs (AMD EPYC, Intel Xeon)."]}